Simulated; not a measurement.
{"formula": "Mg2Ir3Zn6", "space_group": "C2/m", "property": "relaxed structure and formation energy", "method": {"name": "r²SCAN", "program": "our DFT code", "known_error": "On alloys and other crystals with few anions or none in our tests, it missed measured formation enthalpies by 0.05 eV per atom and volumes by 1.5% on average. Its competing phases and elements may have used any of our builds. Put on one zero, their energies agreed within 0.13 meV per atom in nine of ten, but about one magnetic run in fifty ended in another state."}, "notes": ["A learned potential took the relaxation's first steps, and DFT finished it. No distortion of lower symmetry was looked for, except any that an order of spins or orbitals brings, so the crystal may be unstable against one.", "The values with spin–orbit coupling rest on a further run, with no atom moved. All the others leave it out. In our tests on six compounds, our DFT code and VASP differed by 0.01 eV per atom on average in the coupling's effect on the formation energy.", "The hull is built from a list of measured and predicted phases of these elements, in the same method. Most of those were relaxed by a learned potential and then loosely by DFT, which in a few left the potential's cell as it was.", "In our tests the cohesive energies of 22 transition metals missed by 0.4 eV per atom on average, and a compound carries its elements' errors in proportion.", "The states at the Fermi level are averaged over about 0.1 eV.", "A label such as Ir1 counts that element's sites, in the structure's order.", "The formation energy is relative to hcp Mg, fcc Ir and hcp Zn.", "Our list of phases has no other structure of this formula, so none was compared."], "structure": {"cell": {"a": 8.892, "b": 3.689, "c": 9.782, "beta": 102.94}, "sites": [["Mg", "4i", 0.1841, 0, 0.2719], ["Ir", "2a", 0, 0, 0], ["Ir", "4i", 0.0886, 0, 0.6445], ["Zn", "4i", 0.2696, 0, 0.9139], ["Zn", "4i", 0.3696, 0, 0.5378], ["Zn", "4i", 0.4522, 0, 0.1752]], "relaxed_in": "r²SCAN", "before_relaxation": {"source": "a calculated one from the Alexandria database", "space_group": "C2/m", "cell": {"a": 8.929, "b": 3.795, "c": 9.781, "beta": 102.33}, "sites": [["Mg", "4i", 0.1851, 0, 0.2719], ["Ir", "2a", 0, 0, 0], ["Ir", "4i", 0.0903, 0, 0.6446], ["Zn", "4i", 0.2702, 0, 0.9137], ["Zn", "4i", 0.3695, 0, 0.5393], ["Zn", "4i", 0.4549, 0, 0.1759]]}}, "values": {"formation_energy_eV_per_atom": -0.276, "energy_above_hull_meV_per_atom": 73, "cohesive_energy_eV_per_atom": 3.33, "band_gap_eV": 0.0, "states_at_fermi_level_per_eV_per_atom": 0.37, "unenhanced_sommerfeld_coefficient_mJ_per_K2_per_mol_of_atoms": 0.87, "density_g_per_cm3": 10.8, "volume_Å3_per_atom": 14.22, "magnetic_order": "none", "formation_energy_with_spin_orbit_eV_per_atom": -0.263, "band_gap_with_spin_orbit_eV": 0.0, "states_at_fermi_level_with_spin_orbit_per_eV_per_atom": 0.37, "dimensions_of_bonding": 3, "is_polar": false, "nearest_neighbours_Å": {"Zn–Zn": 2.57, "Ir–Zn": 2.62, "Mg–Zn": 2.68}, "neighbours": {"Mg": "8 Zn at 2.68 to 2.77 Å and 4 Ir (2 at 2.72, 1 at 2.73 and 1 at 2.79 Å) [cuboctahedron]", "Ir1": "10 Zn (4 at 2.62, 2 at 2.71 and 4 at 2.75 Å) and 2 Mg at 2.79 Å [cuboctahedron]", "Ir2": "8 Zn at 2.63 to 2.91 Å, 3 Mg (2 at 2.72 and 1 at 2.73 Å) and 1 Ir at 2.91 Å [cuboctahedron]", "Zn1": "6 Zn (2 at 2.57, 3 at 2.70 and 1 at 2.80 Å), 2 Mg at 2.68 Å and 4 Ir (1 at 2.71, 2 at 2.75 and 1 at 2.76 Å) [cuboctahedron]", "Zn2": "4 Zn (1 at 2.59, 2 at 2.79 and 1 at 2.90 Å), 5 Ir (2 at 2.65, 2 at 2.72 and 1 at 2.91 Å) and 3 Mg (2 at 2.74 and 1 at 2.75 Å) [cuboctahedron]", "Zn3": "4 Ir (2 at 2.62 and 2 at 2.63 Å), 5 Zn (3 at 2.70, 1 at 2.80 and 1 at 2.90 Å) and 3 Mg (1 at 2.75 and 2 at 2.77 Å) [cuboctahedron]"}, "shortest_distances_of_other_pairs_Å": {"Mg–Mg": 3.69}, "lowest_mixture_of_other_formulas": [{"formula": "Ir4Zn9", "space_group": "I4/mmm", "share_of_atoms": 0.455, "formation_energy_eV_per_atom": -0.305, "structure_is_from": "our own calculations"}, {"formula": "Mg2IrZn3", "space_group": "R-3m", "share_of_atoms": 0.294, "formation_energy_eV_per_atom": -0.386, "structure_is_from": "Alexandria"}, {"formula": "MgIrZn", "space_group": "Imma", "share_of_atoms": 0.252, "formation_energy_eV_per_atom": -0.384, "structure_is_by_analogy": true}], "energy_above_that_mixture_meV_per_atom": 73}, "notes_on_the_results": {"notes": ["No lower state came from starting with parallel or opposed spins."]}, "run_times": {"relaxation_and_ground_state": ["The learned potential PET-MAD, first guess at the structure, which DFT may not use (11 atoms): 14 s on 4 vCPUs (Intel Xeon).", "Our DFT code, r²SCAN single point, 5 runs (11 atoms): from 12 s (200 k-points, light settings) to 15 s (240 k-points, light settings) on 4 vCPUs (AMD EPYC), summing to 68 s.", "Our DFT code, r²SCAN single point, 10 runs: from 8 s (11 atoms, 200 k-points, spin-polarised, light settings) to 19 s (22 atoms, 120 k-points, spin-polarised, light settings) on 16 vCPUs, summing to 2.0 min.", "Our DFT code, r²SCAN relaxation, 2 runs (11 atoms): 13 s (540 k-points, 5 steps) and 19 s (288 k-points, 7 steps) on 16 vCPUs (AMD EPYC).", "Our DFT code, r²SCAN single point with band energies (11 atoms, 300 k-points, bands at 390 k-points): 19 s on 16 vCPUs (AMD EPYC).", "Our DFT code, r²SCAN single point with density of states (11 atoms, 144 k-points, 1,152-point k-mesh for the density of states): 10 s on 16 vCPUs (AMD EPYC).", "Our DFT code, r²SCAN+SOC single point with density of states (11 atoms, 144 k-points, 1,152-point k-mesh for the density of states): 45 s on 16 vCPUs (AMD EPYC).", "Together these used 65 vCPU-minutes."]}}